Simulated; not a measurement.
{"formula": "NiCu5", "space_group": "Cm", "property": "plasma frequency and Fermi velocity", "method": {"name": "r²SCAN", "program": "The DFT code and BoltzTraP2 26.3.1", "known_error": "In our tests on 28 metals, its plasma frequencies missed the measured ones by 13% in the median and were mostly too high, most of all in the magnets Fe and FeSn, at 1.7 and 2.6 times the measured."}, "notes": ["BoltzTraP2 interpolated the bands from 2143 irreducible k-points. The sums over the Fermi surface are at 300 K, without spin–orbit coupling. The plasma frequency is Drude's, unscreened. All electrons are taken to have one mean free path λ, which isn't calculated. Correlations that make electrons heavier are left out."], "caution": "The crystal's structure or ground state is in some doubt; see the notes after the results.", "structure": {"cell": {"a": 9.334, "b": 2.513, "c": 5.981, "beta": 105.84}, "sites": [["Ni", "2a", 0, 0, 0], ["Cu", "2a", 0.055, 0, 0.6115], ["Cu", "2a", 0.3344, 0, 0.6689], ["Cu", "2a", 0.3892, 0, 0.2741], ["Cu", "2a", 0.6657, 0, 0.331], ["Cu", "2a", 0.7206, 0, 0.9439]], "relaxed_in": "r²SCAN", "starting_structure": "a calculated one from the Alexandria database"}, "values": {"plasma_frequency_eV": 6.53, "rms_fermi_velocity_1e5_m_per_s": 6.38, "resistivity_times_mean_free_path_1e-16_ohm_m2": 7.77, "lowest_plasma_frequency_eV": 6.38, "highest_plasma_frequency_eV": 6.71, "resistivity_times_mean_free_path_along_best_axis_1e-16_ohm_m2": 6.6, "resistivity_times_mean_free_path_along_worst_axis_1e-16_ohm_m2": 8.71}, "ground_state": {"method": "r²SCAN", "program": "dft", "energy_above_hull_meV_per_atom": 28, "magnetic_order": "none"}, "notes_on_the_results": {"notes": ["The plasma frequency is 6.71 eV along b, 6.48 at 5° from the normal to the bc plane and 6.38 at 5° from c, with a root mean square of 6.53. On their own k-mesh, these sums have 0.45 states per eV and atom at the Fermi level.", "The resistivity times λ is 6.60 × 10⁻¹⁶ Ω m² along b, 8.35 at 10° from [101] and 8.71 at 16° from [10−1], with a harmonic mean of 7.77.", "The remaining notes are on the crystal's structure and ground state.", "Another structure of this formula, one from Alexandria in space group Cmmm, lies 14 meV per atom below the crystal."]}, "run_times": {"this_property": ["r²SCAN single point with band energies (6 atoms, 768 k-points, bands at 300 k-points): 58 s on 4 vCPUs (Intel Xeon).", "r²SCAN single point with band energies, 5 runs (6 atoms, 768 k-points): from 19 s (bands at 845 k-points) to 32 s (bands at 1,072 k-points) on 16 vCPUs (Intel Xeon), summing to 2.0 min.", "BoltzTraP2, band interpolation and Boltzmann transport, 3 runs (6 atoms, 5 bands): from 9 s (300 irreducible k-points) to 26 s (2,143 irreducible k-points) on 4 vCPUs (AMD EPYC), summing to 47 s.", "Together these used 40 vCPU-minutes."]}}